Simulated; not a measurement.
{"formula": "Sc4C2BiS", "space_group": "P-6m2", "property": "electric field gradients and quadrupole couplings", "method": {"name": "r²SCAN", "program": "dft", "known_error": "In our tests on 74 crystals, 83 quadrupole couplings of various elements lay typically 10% from the measured ones, and within 25% four times in five, though small ones can be far off."}, "notes": ["The gradients are for atoms at rest. Vzz is the tensor's principal value of largest size. A coupling is the size of eQVzz/h, for the isotope's tabulated quadrupole moment Q (Stone, IAEA, INDC(NDS)-0833, 2021, and for Bi arXiv:2503.19488). A site's number counts its element's sites in the structure's order. The gradients are calculated with harder PAW data than usual, which can change the gradients at elements other than Bi by about a tenth.", "Spin–orbit coupling is left out, which can move the gradients at and beside Bi. In our tests it moved some heavy elements' by next to nothing, and Bi's in Bi₂Se₃ by over half."], "caution": "Some of these results are doubtful; see the notes after them.", "values": {"sites": {"Sc1": {"Vzz_1e21_V_per_m2": -0.25, "asymmetry": 0.0, "isotope": "45Sc", "quadrupole_coupling_size_MHz": 1.32, "highest_NQR_line_MHz": 0.283}, "Sc2": {"Vzz_1e21_V_per_m2": 2.1, "asymmetry": 0.0, "isotope": "45Sc", "quadrupole_coupling_size_MHz": 11.2, "highest_NQR_line_MHz": 2.39}, "C": {"Vzz_1e21_V_per_m2": 0.43, "asymmetry": 0.0}, "Bi": {"Vzz_1e21_V_per_m2": -79.9, "asymmetry": 0.0, "Vzz_axis": "along c", "isotope": "209Bi", "quadrupole_coupling_size_MHz": 816, "highest_NQR_line_MHz": 136}, "S": {"Vzz_1e21_V_per_m2": 1.99, "asymmetry": 0.0, "isotope": "33S", "quadrupole_coupling_size_MHz": 3.34, "highest_NQR_line_MHz": 1.67}}}, "structure": {"cell": {"a": 3.45, "c": 13.256}, "sites": [["Sc", "2g", 0, 0, 0.3687], ["Sc", "2h", "1/3", "2/3", 0.1878], ["C", "2i", "2/3", "1/3", 0.2736], ["Bi", "1a", 0, 0, 0], ["S", "1d", "1/3", "2/3", 0.5]], "relaxed_in": "r²SCAN", "starting_structure": "a calculated one from the Open Quantum Materials Database"}, "ground_state": {"method": "r²SCAN", "program": "dft", "energy_above_hull_meV_per_atom": 0, "magnetic_order": "none"}, "notes_on_the_results": {"notes": ["By Löwdin's projections, Bi's p orbital along the axis of Vzz holds 1.47 electrons, and the two across it 1.08 each on average. These counts move charge from anions to cations, so they compare only between sites with like neighbours, and to about 0.03 electron. In our tests such counts followed large changes of a gradient, but not always those of about 10%.", "At Sc1, Sc2, C and S, a coarser mesh of k-points may change the gradient by up to a quarter, or by 0.04 × 10²¹ V/m² where it is small."]}, "run_times": {"this_property": ["r²SCAN single point with electric field gradients (8 atoms, 4,032 k-points, 800 eV cutoff): 19 s on 16 vCPUs (AMD EPYC).", "r²SCAN single point with electric field gradients (8 atoms, 1,620 k-points, 800 eV cutoff): 42 s on 4 vCPUs (AMD EPYC).", "r²SCAN single point (8 atoms, 784 k-points): 21 s on 4 vCPUs (AMD EPYC).", "Together these used 9.3 vCPU-minutes."]}}